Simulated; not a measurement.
{"material": "amorphous SiO₂/largely crystalline HfO₂ with an oxide layer of 50% Li and 50% Ta", "family": "dipole layers between amorphous silica and largely crystalline hafnia", "design": {"dopant": "Li", "codopant": "Ta", "share": 50}, "added_cations_1e14_per_cm2": {"Li": 3.63, "Ta": 3.63}, "method": "Learned potentials made this structure. NEP89 quenched the two films, and PET-MAD relaxed them, and then, with every mass set to 25 u, melted the middle of the stack at 5000 K, held it at 3200 K for 4.5 ps, cooled it to 1400 K in 9 ps and then to 100 K, and relaxed it. r²SCAN at 500 eV (PAW, Γ point, dipole correction) then relaxed it for up to 12 steps, towards 0.12 eV/Å. Atoms tagged 0 stayed where the potentials put them, and those tagged 2 moved as one body. The undoped stacks' and crystalline oxides' values were calculated beforehand in the DFT code, with the same PAW files. A threshold shift is the vacuum step of a blank, which is the same stack with a layer of HfO₂, less this stack's.", "check_against_measurements": "This method missed its check: for six elements, differences between mean shifts were 0.32 V off, where 0.25 was allowed and predicting no change gives 0.44. That supports a large change's direction, and not its size. The other quantities are unchecked. No measured shift was compared for Li.", "limits": "There is no silicon channel, gate metal or fixed charge, and the layer was put at the interface by hand. The potentials have no explicit long-range electrostatics. PET-MAD's energies favour large dipoles more than r²SCAN's do, so it probably exaggerates differences between layers. The slab's free faces can set its gap. The melt's height is fixed by an assumed volume for each oxide, which the added thickness mostly repeats.", "note": "This is one small glass. Its step scatters from glass to glass by 0.6 to 1.2 V, depending on the layer, so only the mean of many is a prediction. A state's shares are as the DFT code divides it among the atoms, and another division would give other shares.", "zero_of_the_shifts": "The blank only adds HfO₂ to HfO₂, which should shift nothing, yet its vacuum step lies 0.26 ± 0.05 V from that of the stack with no layer, for an unknown cause. So the zero of these shifts is unsure by about that much, and those from the blank were mostly more negative than the measured ones.", "threshold_shift_of_all_cells_V": {"mean": -0.584, "standard_error": 0.069, "cells": 128, "mean_from_the_stack_with_no_layer": -0.319}, "r2SCAN": {"vacuum_step_hafnia_less_silica_eV": -0.182, "slab_gap_eV": 3.205, "highest_filled_state_shares": {"O": 0.95, "Si": 0.0, "Hf": 0.05, "Li": 0.0, "Ta": 0.0}, "lowest_empty_state_shares": {"O": 0.35, "Si": 0.01, "Hf": 0.04, "Li": 0.0, "Ta": 0.59}, "threshold_shift_V": -0.816, "largest_force_left_eV_per_angstrom": 0.081, "dopants": {"Li": {"effective_coordination_number": 3.17, "oxygen_bond_angstrom": 2.014, "share_of_its_oxygens_on_Si": 0.36, "share_of_its_oxygens_on_Hf": 0.86}, "Ta": {"effective_coordination_number": 5.06, "oxygen_bond_angstrom": 1.943, "share_of_its_oxygens_on_Si": 0.28, "share_of_its_oxygens_on_Hf": 0.78}}, "Si_O_Si_bridges": 41, "oxygens_on_one_Si": 15, "O_O_bonds": 0}, "structure_from_the_learned_potentials": {"cell_angstrom": [10.5, 10.5, 29.0], "elements": "O O Si Si Si Si O Si O O O Si O O O O O O O O Si Si Si Si O O O O O O O Si O O O O O O Si O Si O O O Si Si Si Si O O Si Si Si O O O Si O O O O O O Si Si Si O O O O O O Hf O O O Hf O Hf O O Hf Hf O Hf O O O O Hf O Hf Hf O O O O O O O O O O O O O O O O Hf O O Hf Hf O Hf O O O O Hf Hf Hf O Hf Hf Hf Hf O O O O O O Hf O O O O Hf Hf O O Hf O Li O O O Li Li O Ta O O O Li O Ta O Ta O O Ta", "tags": "01000011111001110101001001000010001001101101101111101111101100010011000011211122222122212221112211222121211111121222211212121221121122211211212111111111111111111111", "positions_angstrom": [[1.488, 1.186, 7.151], [3.444, 1.523, 9.951], [5.208, 3.607, 6.495], [2.001, 6.512, 8.716], [0.108, 1.765, 7.845], [2.524, 10.424, 6.925], [9.538, 2.204, 11.494], [5.934, 10.224, 14.039], [10.27, 4.342, 12.546], [2.38, 1.206, 12.431], [6.681, 4.057, 10.309], [10.142, 4.735, 8.145], [2.964, 9.984, 8.444], [9.214, 7.997, 10.475], [4.633, 9.949, 10.657], [6.698, 0.982, 13.327], [0.076, 7.246, 5.351], [5.548, 5.184, 12.439], [6.92, 10.474, 6.364], [5.574, 9.103, 12.94], [5.449, 0.636, 6.697], [6.545, 5.991, 6.637], [4.146, 4.836, 11.697], [3.738, 6.014, 6.36], [5.057, 3.62, 8.111], [4.398, 7.489, 11.292], [7.717, 6.801, 5.881], [5.443, 2.107, 6.018], [2.614, 6.814, 5.527], [1.752, 9.341, 5.993], [2.091, 7.179, 10.17], [5.653, 4.68, 9.175], [9.348, 0.839, 7.336], [1.266, 7.563, 7.72], [6.691, 8.48, 10.56], [9.539, 5.99, 7.325], [3.376, 6.123, 7.945], [2.894, 5.733, 12.24], [10.376, 3.59, 11.084], [9.103, 8.836, 6.466], [5.368, 8.737, 11.411], [0.106, 1.384, 9.392], [10.342, 3.314, 7.365], [7.505, 3.526, 12.771], [6.975, 4.712, 11.81], [9.23, 7.217, 6.281], [2.749, 2.236, 11.242], [10.333, 0.299, 15.537], [4.383, 5.099, 10.103], [9.633, 4.221, 9.729], [9.888, 0.814, 10.722], [4.172, 0.146, 9.323], [2.825, 7.246, 11.61], [7.991, 5.933, 11.579], [10.197, 6.851, 12.83], [8.14, 8.373, 12.769], [8.912, 7.234, 11.906], [7.96, 9.428, 8.561], [1.437, 3.164, 10.856], [8.398, 0.129, 10.688], [6.523, 4.466, 6.069], [3.907, 4.44, 5.932], [3.986, 0.092, 6.178], [8.089, 9.112, 10.104], [1.427, 7.761, 6.103], [8.323, 10.082, 7.134], [3.808, 3.276, 11.933], [0.656, 4.197, 15.276], [5.176, 6.732, 6.17], [1.083, 5.178, 8.756], [6.45, 5.825, 8.287], [5.37, 0.556, 8.317], [7.458, 1.393, 19.231], [0.431, 8.729, 18.492], [7.65, 4.351, 21.826], [7.828, 5.398, 17.785], [3.93, 9.799, 19.184], [9.601, 6.005, 19.948], [7.651, 8.132, 23.205], [0.655, 6.885, 21.624], [4.15, 4.357, 21.836], [5.901, 5.468, 22.109], [4.149, 8.135, 23.211], [0.048, 1.002, 17.099], [5.901, 0.224, 22.118], [0.65, 4.356, 21.835], [9.4, 1.586, 23.598], [6.318, 2.606, 15.792], [2.399, 1.591, 23.605], [4.15, 2.887, 23.229], [5.901, 1.588, 23.596], [6.594, 9.063, 17.367], [7.738, 6.517, 19.49], [5.125, 8.021, 18.519], [2.401, 9.283, 23.642], [2.4, 4.036, 23.649], [9.818, 9.315, 16.209], [0.844, 2.937, 18.461], [9.397, 4.031, 23.647], [0.653, 9.61, 21.826], [4.143, 1.638, 21.642], [6.997, 9.634, 15.138], [2.399, 6.841, 23.589], [3.466, 2.237, 16.273], [7.649, 1.633, 21.64], [8.52, 2.755, 18.164], [5.611, 5.094, 15.992], [4.732, 10.152, 17.245], [1.174, 6.394, 17.685], [7.612, 2.399, 14.451], [7.454, 0.248, 17.703], [4.138, 6.886, 21.625], [8.684, 8.301, 14.65], [0.652, 8.133, 23.21], [5.902, 9.279, 23.637], [2.4, 0.229, 22.123], [7.65, 9.606, 21.819], [7.802, 8.244, 18.734], [4.481, 0.082, 14.682], [4.149, 9.61, 21.826], [1.379, 10.096, 13.012], [0.65, 2.886, 23.23], [4.962, 3.399, 17.121], [9.402, 6.836, 23.577], [0.739, 1.026, 19.117], [9.4, 5.467, 22.109], [2.4, 5.473, 22.114], [4.138, 6.438, 19.363], [5.712, 0.142, 19.94], [5.904, 4.033, 23.648], [7.388, 7.512, 16.175], [2.417, 0.379, 20.117], [5.899, 6.839, 23.576], [0.652, 1.638, 21.643], [7.65, 2.884, 23.226], [2.311, 5.617, 20.02], [9.406, 0.63, 19.896], [9.399, 9.276, 23.635], [10.337, 6.957, 15.376], [9.956, 2.954, 16.948], [9.402, 0.223, 22.119], [2.409, 0.217, 17.856], [7.649, 6.88, 21.622], [0.922, 7.103, 19.609], [5.915, 5.692, 20.008], [4.56, 2.796, 20.217], [2.264, 8.391, 12.58], [8.669, 4.141, 15.415], [9.35, 1.628, 15.193], [2.089, 2.876, 14.965], [1.987, 4.534, 18.427], [10.082, 9.96, 14.01], [7.346, 5.6, 16.031], [5.75, 2.617, 18.735], [2.277, 8.829, 16.021], [2.805, 8.107, 19.545], [7.397, 1.763, 11.608], [8.217, 6.172, 14.294], [3.238, 0.308, 16.171], [1.476, 0.629, 15.028], [10.038, 5.301, 14.201], [3.923, 4.844, 18.109], [0.372, 10.255, 11.357], [0.797, 8.02, 16.768]]}, "structure_after_r2SCAN": {"cell_angstrom": [10.5, 10.5, 29.0], "elements": "O O Si Si Si Si O Si O O O Si O O O O O O O O Si Si Si Si O O O O O O O Si O O O O O O Si O Si O O O Si Si Si Si O O Si Si Si O O O Si O O O O O O Si Si Si O O O O O O Hf O O O Hf O Hf O O Hf Hf O Hf O O O O Hf O Hf Hf O O O O O O O O O O O O O O O O Hf O O Hf Hf O Hf O O O O Hf Hf Hf O Hf Hf Hf Hf O O O O O O Hf O O O O Hf Hf O O Hf O Li O O O Li Li O Ta O O O Li O Ta O Ta O O Ta", "tags": "01000011111001110101001001000010001001101101101111101111101100010011000011211122222122212221112211222121211111121222211212121221121122211211212111111111111111111111", "positions_angstrom": [[1.488, 1.186, 7.151], [3.492, 1.532, 9.941], [5.208, 3.607, 6.495], [2.001, 6.512, 8.716], [0.108, 1.765, 7.845], [2.524, 10.424, 6.925], [9.632, 2.144, 11.484], [6.179, 10.276, 13.937], [10.369, 4.262, 12.513], [2.472, 1.284, 12.425], [6.716, 4.073, 10.271], [10.142, 4.735, 8.145], [2.964, 9.984, 8.444], [9.32, 7.93, 10.335], [4.693, 9.931, 10.628], [6.96, 1.012, 13.219], [0.076, 7.246, 5.351], [5.649, 5.211, 12.407], [6.92, 10.474, 6.364], [5.793, 9.121, 12.877], [5.449, 0.636, 6.697], [6.545, 5.991, 6.637], [4.229, 4.869, 11.703], [3.738, 6.014, 6.36], [5.057, 3.62, 8.111], [4.474, 7.495, 11.286], [7.717, 6.801, 5.881], [5.443, 2.107, 6.018], [2.614, 6.814, 5.527], [1.752, 9.341, 5.993], [2.145, 7.166, 10.171], [5.653, 4.68, 9.175], [9.348, 0.839, 7.336], [1.266, 7.563, 7.72], [6.78, 8.425, 10.537], [9.539, 5.99, 7.325], [3.376, 6.123, 7.945], [2.981, 5.756, 12.266], [10.439, 3.544, 11.05], [9.103, 8.836, 6.466], [5.463, 8.73, 11.377], [0.151, 1.365, 9.378], [10.342, 3.314, 7.365], [7.629, 3.556, 12.685], [7.07, 4.737, 11.755], [9.23, 7.217, 6.281], [2.822, 2.283, 11.217], [10.581, 0.372, 15.504], [4.403, 5.122, 10.1], [9.652, 4.183, 9.72], [9.997, 0.753, 10.719], [4.172, 0.146, 9.323], [2.899, 7.255, 11.604], [8.089, 5.954, 11.533], [10.462, 6.747, 12.583], [8.449, 8.393, 12.675], [9.116, 7.195, 11.803], [7.96, 9.428, 8.561], [1.507, 3.169, 10.785], [8.524, 0.054, 10.685], [6.523, 4.466, 6.069], [3.907, 4.44, 5.932], [3.986, 0.092, 6.178], [8.177, 9.056, 10.081], [1.427, 7.761, 6.103], [8.323, 10.082, 7.134], [3.886, 3.309, 11.91], [0.934, 4.253, 15.171], [5.176, 6.732, 6.17], [1.083, 5.178, 8.756], [6.45, 5.825, 8.287], [5.37, 0.556, 8.317], [7.833, 1.489, 19.112], [0.798, 8.799, 18.352], [8.07, 4.496, 21.705], [8.298, 5.529, 17.669], [4.299, 9.913, 19.092], [10.012, 6.133, 19.832], [8.071, 8.277, 23.084], [1.075, 7.031, 21.502], [4.57, 4.502, 21.714], [6.321, 5.613, 21.988], [4.569, 8.28, 23.089], [0.333, 1.077, 17.042], [6.321, 0.369, 21.996], [1.071, 4.501, 21.714], [9.82, 1.732, 23.476], [6.575, 2.602, 15.677], [2.82, 1.736, 23.484], [4.57, 3.032, 23.108], [6.321, 1.734, 23.474], [6.943, 9.188, 17.285], [8.149, 6.633, 19.382], [5.484, 8.134, 18.4], [2.821, 9.429, 23.52], [2.82, 4.181, 23.527], [10.098, 9.37, 16.142], [1.195, 3.037, 18.325], [9.817, 4.177, 23.526], [1.073, 9.755, 21.704], [4.563, 1.783, 21.521], [7.249, 9.705, 15.037], [2.819, 6.986, 23.467], [3.721, 2.293, 16.172], [8.069, 1.779, 21.519], [8.843, 2.897, 18.066], [5.963, 5.124, 15.947], [5.052, 10.266, 17.137], [1.542, 6.476, 17.543], [7.877, 2.441, 14.359], [7.834, 0.371, 17.559], [4.558, 7.031, 21.503], [8.928, 8.395, 14.579], [1.072, 8.279, 23.089], [6.323, 9.424, 23.516], [2.821, 0.374, 22.002], [8.071, 9.751, 21.698], [8.176, 8.346, 18.608], [4.732, 0.169, 14.557], [4.569, 9.756, 21.704], [1.548, 10.136, 12.989], [1.07, 3.032, 23.108], [5.254, 3.438, 17.014], [9.822, 6.982, 23.456], [1.121, 1.14, 19.018], [9.82, 5.612, 21.988], [2.82, 5.619, 21.993], [4.536, 6.551, 19.255], [6.135, 0.226, 19.797], [6.324, 4.178, 23.526], [7.657, 7.597, 16.085], [2.846, 0.562, 19.993], [6.319, 6.984, 23.454], [1.072, 1.784, 21.521], [8.07, 3.03, 23.104], [2.707, 5.735, 19.894], [9.795, 0.748, 19.782], [9.819, 9.422, 23.514], [10.651, 7.052, 15.2], [10.276, 3.035, 16.848], [9.822, 0.368, 21.997], [2.707, 0.24, 17.757], [8.069, 7.025, 21.5], [1.318, 7.209, 19.486], [6.321, 5.82, 19.88], [4.931, 2.996, 20.107], [2.39, 8.415, 12.576], [8.939, 4.199, 15.285], [9.607, 1.693, 15.144], [2.338, 2.881, 14.796], [2.36, 4.636, 18.311], [10.266, 10.049, 13.951], [7.681, 5.681, 15.958], [6.081, 2.688, 18.606], [2.604, 8.894, 15.878], [3.187, 8.226, 19.451], [7.544, 1.786, 11.557], [8.515, 6.268, 14.215], [3.53, 0.367, 16.08], [1.706, 0.673, 14.964], [10.306, 5.35, 14.098], [4.303, 4.918, 18.03], [0.54, 10.234, 11.321], [1.128, 8.083, 16.629]]}, "run_times": ["melt and quench of 2 cells with the learned potential PET-MAD, 64 runs (164 atoms): 1,994 to 6,087 s each on 4 vCPUs (AMD EPYC, Intel Xeon).", "r²SCAN relaxation, 128 runs (164 atoms): 133 to 857 s each on 16 vCPUs (AMD EPYC, Intel Xeon).", "HSE06 single point, 4 runs (164 atoms): 592 to 781 s each on 16 vCPUs (AMD EPYC, Intel Xeon)."]}